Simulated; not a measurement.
{"formula": "NbVS5", "space_group": "P2_1/m", "property": "one free layer's structure and bands, and the energy to peel it off the crystal", "method": {"name": "r²SCAN+rVV10", "program": "dft", "known_error": "Layers with moments or a Hubbard U are all but untested against measurement, and in our tests of r²SCAN+rVV10 on others its exfoliation energies lay within the wide scatter of measurements for three crystals and 35% under the one measurement for a fourth, and of gapless layers only graphene has been compared, whose work function it put 0.3 eV too low."}, "notes": ["The layer's values leave out spin–orbit coupling.", "The free layer keeps the order of spins that it has within the crystal, and no other was tried.", "r²SCAN can give a metal moments that the real one lacks, so the layer's may be false, and so may the bands that it has with them.", "The shortest contact between the crystal's layers is S–S.", "The layer was relaxed with about 14 Å of vacuum between its images, keeping its symmetry, and wasn't tested for distortions or unstable vibrations. Its cell is converged to about 0.3% by its stress, with any steps made between relaxations in fixed cells.", "The space group and the ground state are the bulk crystal's, as are the sizes of the errors in the later notes, though their warnings about the method hold for the layer too.", "The remaining notes are on the crystal's structure and ground state.", "Without a U, r²SCAN+rVV10 can turn an insulating sulfide or selenide with moments into a metal, as r²SCAN did GaV₄S₈ in our tests, though most such metals had no gap in HSE06 either.", "r²SCAN+rVV10 can give a metal moments that are too large, or that the real one lacks, and can choose the wrong order."], "caution": "The crystal's structure or ground state is in some doubt; see the notes after the results.", "structure": {"free_layer": {"layer_group_in_its_standard_setting": "p2_1/m11", "cell": {"a": 3.34, "b": 9.867, "gamma": 90.0}, "columns": ["element", "x", "y", "height_Å", "moment_within_its_sphere_μB"], "atoms": [["Nb", 0.75, 0.0554, -1.773, 0.02], ["Nb", 0.25, 0.9446, 1.773, 0.02], ["V", 0.25, 0.3811, -0.501, 1.3], ["V", 0.75, 0.6189, 0.501, 1.3], ["S", 0.25, 0.0822, -3.637, 0.0], ["S", 0.25, 0.8927, -2.816, 0.0], ["S", 0.75, 0.314, -2.079, -0.06], ["S", 0.25, 0.6015, -1.202, -0.08], ["S", 0.25, 0.1314, -0.071, -0.01], ["S", 0.75, 0.8686, 0.071, -0.01], ["S", 0.75, 0.3985, 1.202, -0.08], ["S", 0.25, 0.686, 2.079, -0.06], ["S", 0.75, 0.1073, 2.816, 0.0], ["S", 0.75, 0.9178, 3.637, 0.0]], "relaxed_in": "r²SCAN+rVV10"}, "bulk_crystal": {"cell": {"a": 8.802, "b": 3.348, "c": 9.905, "beta": 114.95}, "sites": [["Nb", "2e", 0.2225, 0.25, 0.1373], ["V", "2e", 0.9339, 0.25, 0.5942], ["S", "2e", 0.2632, 0.25, 0.4103], ["S", "2e", 0.5412, 0.25, 0.7545], ["S", "2e", 0.6584, 0.25, 0.9825], ["S", "2e", 0.8523, 0.25, 0.3427], ["S", "2e", 0.9891, 0.25, 0.8647]], "relaxed_in": "r²SCAN+rVV10", "starting_structure": "a guess, made by putting other elements into another crystal's structure, and relaxing or resizing it with learned potentials"}}, "values": {"exfoliation_energy_meV_per_Å2": 23.8, "exfoliation_energy_meV_per_atom": 56, "layer_band_gap_eV": 0.0, "layer_states_at_fermi_level_per_eV_per_atom": 0.23, "layer_work_function_eV": 4.96, "layer_magnetic_order": "ferromagnetic", "layer_net_moment_μB_per_formula_unit": 1.44, "layer_thickness_between_outermost_nuclei_Å": 7.27, "layer_strain_when_freed_percent": {"least": -0.4, "greatest": -0.2}, "layer_spacing_in_the_crystal_Å": 7.98, "shortest_contact_between_layers_Å": 3.25}, "ground_state": {"method": "r²SCAN+rVV10", "program": "dft", "energy_above_hull_meV_per_atom": 0, "magnetic_order": "ferromagnetic", "kind_of_order_is_decided_in_this_method": false}, "notes_on_the_results": {"notes": ["The remaining notes are on the crystal's structure and ground state.", "The magnetic order is undecided, since the lowest states are too close to rank with confidence."]}, "run_times": {"this_property": ["r²SCAN+rVV10 single point, 5 runs (14 atoms, spin-polarised): from 20 s (102 k-points, cell with vacuum) to 78 s (918 k-points) on 16 vCPUs (AMD EPYC), summing to 3.4 min.", "r²SCAN+rVV10 relaxation in a fixed cell, 4 runs (14 atoms, 102 k-points, spin-polarised, cell with vacuum, 5 steps): 29 to 34 s each on 16 vCPUs (AMD EPYC), summing to 2.1 min.", "r²SCAN+rVV10 single point with band energies (14 atoms, 102 k-points, bands at 112 k-points, spin-polarised, cell with vacuum): 54 s on 16 vCPUs (AMD EPYC).", "Together these used 1.7 vCPU-hours."]}}